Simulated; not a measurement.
{"formula": "CsLuBeSe3", "space_group": "Cmcm", "property": "relaxed structure and formation energy", "method": {"name": "r²SCAN+rVV10", "program": "dft"}, "notes": ["A learned potential took the relaxation's first steps, and DFT finished it. No distortion of lower symmetry was looked for, except any that an order of spins or orbitals brings, so the crystal may be unstable against one.", "The hull is built from a list of measured and predicted phases of these elements, in the same method. Most of those were relaxed by a learned potential and then loosely by DFT, which in a few left the potential's cell as it was.", "A label such as Se1 counts that element's sites, in the structure's order.", "The formation energy is relative to bcc Cs, hcp Lu (ferromagnetic in r²SCAN+rVV10, unlike the real metal; the moments lower that metal by about 25 meV per Lu atom), hcp Be and trigonal Se.", "Our list of phases has no other structure of this formula, so none was compared.", "The gap in r²SCAN+rVV10 is typically 20 to 30% too narrow, by our tests."], "values": {"formation_energy_eV_per_atom": -1.629, "energy_above_hull_meV_per_atom": 0, "cohesive_energy_eV_per_atom": 4.52, "band_gap_eV": 2.48, "gap_is_direct": false, "least_direct_gap_eV": 2.56, "density_g_per_cm3": 5.56, "volume_Å3_per_atom": 27.58, "magnetic_order": "none", "dimensions_of_bonding": 3, "is_polar": false, "nearest_neighbours_Å": {"Be–Se": 2.23, "Lu–Se": 2.75, "Cs–Se": 3.59}, "neighbours": {"Cs": "8 Se (2 at 3.59, 4 at 3.61 and 2 at 3.91 Å)", "Lu": "6 Se (2 at 2.75 and 4 at 2.78 Å) [LuSe₆ octahedron, angles 85 to 95°]", "Be": "4 Se (2 at 2.23 and 2 at 2.43 Å) [BeSe₄ tetrahedron, angles 108 to 117°]", "Se1": "2 Be at 2.43 Å (109° apart), 2 Lu at 2.75 Å and 2 Cs at 3.59 Å", "Se2": "1 Be at 2.23 Å, 2 Lu at 2.78 Å and 3 Cs (2 at 3.61 and 1 at 3.91 Å)"}, "shortest_distances_of_other_pairs_Å": {"Lu–Be": 3.37, "Cs–Cs": 3.96, "Lu–Lu": 3.96, "Be–Be": 3.96}, "lowest_mixture_of_other_formulas": [{"formula": "CsLuSe2", "space_group": "P6_3/mmc", "share_of_atoms": 0.667, "formation_energy_eV_per_atom": -1.973, "structure_is_by_analogy": true}, {"formula": "BeSe", "space_group": "F-43m", "share_of_atoms": 0.333, "formation_energy_eV_per_atom": -0.943, "structure_is_from": "the Materials Project"}], "energy_above_that_mixture_meV_per_atom": 0}, "structure": {"cell": {"a": 3.957, "b": 15.814, "c": 10.578}, "sites": [["Cs", "4c", 0, 0.2628, 0.25], ["Lu", "4a", 0, 0, 0], ["Be", "4c", 0, 0.541, 0.25], ["Se", "4c", 0, 0.9523, 0.25], ["Se", "8f", 0, 0.3855, 0.5703]], "relaxed_in": "r²SCAN+rVV10", "before_relaxation": {"source": "a calculated one from the Open Quantum Materials Database", "space_group": "Cmcm", "cell": {"a": 3.993, "b": 16.213, "c": 10.694}, "sites": [["Cs", "4c", 0, 0.2588, 0.25], ["Lu", "4a", 0, 0, 0], ["Be", "4c", 0, 0.5371, 0.25], ["Se", "4c", 0, 0.951, 0.25], ["Se", "8f", 0, 0.3891, 0.5731]]}}, "notes_on_the_results": {"notes": ["Through its 6 Se, Lu shares edges with 2 Lu and 4 Be, and corners with 2 Lu (Lu–Se–Lu 148°). Through its 4 Se, Be shares edges with 4 Lu, and corners with 2 Be (Be–Se–Be 109°). That count leaves out Cs.", "The relaxed crystal is itself among the listed phases, one from OQMD.", "No moments survive from a start with parallel spins.", "The band gap is indirect, from Γ to the zone-boundary point k = (0, 1, 0). The least direct gap lies at the zone-boundary point k = (0, 1, 0). Here k is in the reciprocal axes of the conventional cell."], "on_the_method": {"known_error": "On compounds with a large volume per atom in our tests, it missed measured formation enthalpies by 0.06 eV per atom and volumes by 1.7% on average. Its competing phases and elements may have used any of our builds. Put on one zero, their energies agreed within 0.13 meV per atom in nine of ten, but about one magnetic run in fifty ended in another state."}}, "run_times": {"relaxation_and_ground_state": ["The learned potential PET-MAD, first guess at the structure, which DFT may not use (12 atoms): 10 s on 4 vCPUs (AMD EPYC).", "r²SCAN+rVV10 single point, 2 runs (12 atoms): 30 s (120 k-points) and 34 s (48 k-points, spin-polarised) on 4 vCPUs (Intel Xeon).", "r²SCAN+rVV10 relaxation (12 atoms, 48 k-points, 6 steps): 17 s on 16 vCPUs (Intel Xeon).", "r²SCAN+rVV10 single point with band energies (12 atoms, 48 k-points, bands at 66 k-points): 14 s on 16 vCPUs (Intel Xeon).", "r²SCAN+rVV10 single point with band energies (12 atoms, 48 k-points, bands at 18 k-points): 25 s on 4 vCPUs (Intel Xeon).", "Together these used 15 vCPU-minutes."]}}